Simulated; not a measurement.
{"formula": "AgInSeS", "space_group": "Cc", "property": "point defect", "of": {"defect": "Se vacancy"}, "method": {"name": "DD-RSH-CAM supercell at one k-point, with the atoms held where r²SCAN+rVV10 left them after a search in PBEsol, and corrected for its size", "program": "VASP 6.6.1, with our DFT code for the band gap and the permittivities, and pydefect 0.10.1 for the correction", "known_error": "Seven anion vacancies' levels were 0.2 eV from measured ones on average."}, "notes": ["Charges from +2 to −2 were calculated, in a supercell of 48 atoms whose images lie 11.1 Å apart. There, at one mean-value k-point, away from Γ, VASP relaxed 13 defect structures with PBEsol, and then, with r²SCAN+rVV10, the best at each charge that the defect held. A relaxation stops, often at its first step in the second functional, once it is predicted to gain under 4 meV more in the first or 8 meV in the second, and that gain is counted. One that runs out of steps may have up to 50 meV left. The size correction (after Kumagai and Oba) uses a static permittivity of 10.2 to 11.0 by axis.", "The remaining notes are on the crystal's structure and ground state.", "r²SCAN+rVV10 puts Cu's and Ag's filled d levels too high, so such a compound's gap is typically 0.6 to 1.1 eV too narrow, and can close."], "structure": {"cell": {"a": 8.453, "b": 8.481, "c": 7.111, "beta": 126.01}, "sites": [["Ag", "4a", 0, 0.1519, 0], ["In", "4a", 0.0113, 0.3753, 0.504], ["Se", "4a", 0.1328, 0.1187, 0.746], ["S", "4a", 0.1329, 0.3884, 0.2602]], "relaxed_in": "r²SCAN+rVV10", "starting_structure": "a calculated one from the Open Quantum Materials Database"}, "values": {"host_band_gap_eV": 1.63, "stable_charges": [2, 0], "transition_levels": [{"charges": "+2/0", "above_valence_band_eV": 0.63, "below_conduction_band_eV": 1.0}]}, "ground_state": {"method": "r²SCAN+rVV10", "program": "our DFT code", "energy_above_hull_meV_per_atom": 5, "magnetic_order": "none"}, "notes_on_the_results": {"notes": ["VASP then ran DD-RSH-CAM on five of the defect's structures and on the perfect cell, with the atoms held. Those are the states that were stable in r²SCAN or might become so, and the hybrid hasn't tested any other charge. The valence-band top is the perfect cell's highest level, moved by r²SCAN's step from its k-point to the true top, and the gap of 1.6 eV is DD-RSH-CAM's by our DFT code. DD-RSH-CAM's share of exact exchange falls from 100% at short range to 14% at long range, which is the inverse of the crystal's electronic permittivity, and is half way between at 0.4 Å.", "As the Fermi level rises through the gap, the defect's charge goes from +2 to 0. (+2/0) lies 0.63 eV above the valence-band top and 1.00 eV below the conduction-band bottom. It takes more than one electron at once (negative U), and there the charge +1 lies at most 0.63 eV higher (as 0 with a free hole). No negative state was found to be stable in the gap (though the crossing (0/−1) lies only 0.38 eV inside the conduction band).", "Counting from the valence-band top, the study from r²SCAN+rVV10's energies, in HSE06's gap of 1.2 eV, has (+2/0) at 0.22 eV. That puts (+2/0) 1.00 eV below HSE06's conduction-band bottom.", "At a charge of +2, its 2 nearest In (at first 2.59 Å away) move about 0.85 Å outwards, and its 2 nearest Ag (at first 2.64 to 2.70 Å away) move about 0.5 Å outwards. At a charge of 0, its 2 nearest In (at first 2.59 Å away) move about 0.5 Å inwards, and its 2 nearest Ag (at first 2.64 to 2.70 Å away) move about 0.5 Å outwards."]}, "run_times": {"this_property": ["Our DFT code, r²SCAN DFPT permittivity and Born charges with their ground state (8 atoms, 200 k-points, further k-points of its own for the field's response): 95 s on 16 vCPUs (AMD EPYC).", "Our DFT code, RPA@r²SCAN dielectric matrix at one q-point with its ground state (8 atoms, 4 k-points, 860 empty bands, 150 eV screening cutoff): 26 s on 16 vCPUs (AMD EPYC).", "Our DFT code, DD-RSH-CAM single point (8 atoms, 75 k-points): 84 s on 16 vCPUs (AMD EPYC).", "Our DFT code, DD-RSH-CAM's screened stand-in single point with band energies (8 atoms, 75 k-points, bands at 1 k-point): 1.9 min on 16 vCPUs (AMD EPYC).", "Our DFT code, r²SCAN single point, 2 runs (8 atoms): 11 s (48 k-points) and 23 s (200 k-points) on 4 vCPUs (AMD EPYC).", "Our DFT code, r²SCAN single point with band energies (8 atoms, 120 k-points, bands at 172 k-points): 20 s on 16 vCPUs (AMD EPYC).", "Our DFT code, r²SCAN single point with band energies, 2 runs (8 atoms): 12 s (100 k-points, bands at 4 k-points) and 19 s (120 k-points, bands at 5 k-points) on 4 vCPUs (AMD EPYC).", "Our DFT code, HSE06 single point with band energies (8 atoms, 75 k-points, bands at 1 k-point): 78 s on 16 vCPUs (AMD EPYC).", "Our DFT code, r²SCAN DFPT Γ-point phonons, permittivity and Born charges with their ground state (8 atoms, 200 k-points, further k-points of its own for the field's response): 2.6 min on 16 vCPUs (AMD EPYC).", "pydefect, finite-size charge corrections, 20 runs: 2 to 4 s each on 4 vCPUs, summing to 49 s.", "Its runs, timed or not, include those on the perfect crystal, and the semilocal search for the defect's structures."]}}